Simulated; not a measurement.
{"material": "Li(110) on Ti₂N(111) (anti-rutile structure)", "family": "metal films on conducting carbides and nitrides", "design": {"metal": "Li(110)", "substrate": "Ti2N(111)"}, "interface": "Li(110) on Ti₂N(111) (anti-rutile structure)", "metal_structure": "bcc", "model": "A clean film on a clean face, at 0 K. It is strained to a common cell with at least six of its atoms to a layer, and never to a smaller one or a multiple of that, even where the two lattices match, so it usually meets the face at many different sites. The work of adhesion is the work to part them, or twice the metal's surface energy if that is less. The contact angle follows from it by the Young–Dupré equation.", "method": "r²SCAN+rVV10 with PAW at 450 eV, in the DFT code. The learned potential PET-MAD searched for the face's reconstruction and the film's placing, and DFT relaxed the lowest that it found, with the ceramic's lower half held and the film's outer layers rigid. There is no dipole correction. Each material's crystal and surface energy, and an insulator's band edges, were calculated once beforehand, and aren't among this design's timed runs.", "check_against_measurements": {"summary": "The work of adhesion was compared with published wetting, mostly read at second hand (Samsonov 1980, Xiao 1996, Nicholas 1998, Frage 2002, and others). Nearly all is of liquid drops, whose works were divided by 0.78, the median ratio of the liquids' measured tensions to the calculated surface energies. Only six pairs on these crystals were scored, too few for a verdict. Changes between Ag, Cu, Co and Ni on TiN were 0.89 J/m² off, against 1.68 for predicting none. The one change of substrate was 2.7 J/m² off, against a single doubtful angle for Co on ZrN, so the least change is supported only for a change of metal. On TiN and TiC, Ag, Cu, Co and Sn came out 0.5 to 1.2 J/m² too high. Pairs that reacted in the laboratory or were disputed were left out, though some are allowed here, such as Co on TiC. The angle was not scored, and the height is unchecked. Those six are all on the rock salt structure. Two that were found later, Cu on Mo₂C and Ag on Ti₂SnC, were missed by 0.1 and 0.2 J/m². The second was calculated to wet fully, so its value is just twice silver's surface energy. The other structures are unchecked, as are films of Sb, Bi and compounds.", "properties": {"work of adhesion": {"bar": "missed, with an error in a change of 1.30 J/m² where at most 0.45 was allowed, on 4 independent changes where 8 were needed", "least_change_taken_as_resolved": "1.5 J/m²"}}}, "caution": "Some of these results are doubtful; see the notes after them.", "work_of_adhesion_J_per_m2": 1.1, "work_to_part_J_per_m2": 1.66, "work_to_part_before_sides_relax_J_per_m2": 1.89, "work_to_part_by_PET_MAD_J_per_m2": 1.49, "given_back_as_sides_relax_J_per_m2": {"film": 0.22, "ceramic": 0.01}, "contact_angle_degrees": 0, "metal_surface_energy_J_per_m2": 0.55, "ceramic_surface_energy_mean_of_both_faces_J_per_m2": 2.54, "first_layer_above_highest_ceramic_atom_angstrom": 2.09, "first_layer_to_nearest_ceramic_atom": {"Li–Ti": {"least_angstrom": 2.77, "mean_angstrom": 2.84, "film_atoms": 11, "film_atoms_near_the_least": 11, "near_means_within_angstrom": 0.35}, "Li–N": {"least_angstrom": 2.0, "mean_angstrom": 2.73, "film_atoms": 11, "film_atoms_near_the_least": 6, "near_means_within_angstrom": 0.35}}, "in_the_top_angstrom_of_a_cell_of_the_bare_face": "2 N and 4 Ti", "area_angstrom2": 96.3, "film_principal_strains": [0.047, -0.0202], "angle_as_laid_between_film_shortest_in_plane_bond_and_face_shortest_repeat_degrees": 29.1, "k_mesh": [5, 2, 1], "crystals": ["Ti₂N is indexed in P42/mnm, with a = 4.925 Å, c = 3.019 Å, as DFT relaxed it. It started from the Crystallography Open Database's entry 1100031, which PET-MAD relaxed first."], "structure_relaxed_by_PET_MAD": {"cell_angstrom": [[5.776, 0.0, 0.0], [-1.044, 16.671, 0.0], [0.0, 0.0, 27.747]], "elements": ["Ti", "Ti", "Ti", "Ti", "Ti", "Ti", "Ti", "Ti", "Ti", "N", "N", "N", "Ti", "Ti", "Ti", "N", "N", "N", "Ti", "Ti", "Ti", "N", "N", "N", "Ti", "Ti", "Ti", "Ti", "Ti", "Ti", "Ti", "Ti", "Ti", "N", "N", "N", "Ti", "Ti", "Ti", "Ti", "Ti", "Ti", "Ti", "Ti", "Ti", "N", "N", "N", "Ti", "Ti", "Ti", "N", "N", "N", "Ti", "Ti", "Ti", "Ti", "Ti", "Ti", "Ti", "Ti", "Ti", "N", "N", "N", "Ti", "Ti", "Ti", "N", "N", "N", "Li", "Li", "Li", "Li", "Li", "Li", "Li", "Li", "Li", "Li", "Li", "Li", "Li", "Li", "Li", "Li", "Li", "Li", "Li", "Li", "Li", "Li", "Li", "Li", "Li", "Li", "Li", "Li", "Li", "Li", "Li", "Li", "Li", "Li", "Li", "Li", "Li", "Li", "Li", "Li", "Li", "Li", "Li", "Li"], "positions_angstrom": [[2.951, 2.21, 5.558], [4.528, 7.767, 5.558], [0.329, 13.324, 5.558], [0.097, 2.614, 5.78], [1.674, 8.171, 5.78], [3.251, 13.728, 5.78], [4.093, 4.924, 5.756], [-0.106, 10.481, 5.756], [1.471, 16.038, 5.756], [1.325, 1.003, 5.5], [2.902, 6.56, 5.5], [4.48, 12.117, 5.5], [1.266, 5.348, 5.914], [2.843, 10.905, 5.914], [4.42, 16.462, 5.914], [4.2, 3.179, 6.795], [0.001, 8.736, 6.795], [1.578, 14.293, 6.795], [1.386, 1.049, 7.736], [2.963, 6.606, 7.736], [4.54, 12.163, 7.736], [1.295, 5.35, 7.95], [2.872, 10.907, 7.95], [4.45, 16.464, 7.95], [4.272, 1.461, 7.94], [0.072, 7.018, 7.94], [1.65, 12.575, 7.94], [2.548, 3.717, 7.915], [4.126, 9.274, 7.915], [-0.073, 14.831, 7.915], [5.421, 4.132, 8.15], [1.222, 9.689, 8.15], [2.799, 15.246, 8.15], [2.622, 1.981, 9.091], [4.199, 7.538, 9.091], [0.0, 13.095, 9.091], [1.432, 5.358, 10.006], [3.014, 10.903, 10.009], [4.596, 16.462, 10.016], [2.759, 0.364, 10.398], [4.341, 5.91, 10.371], [0.143, 11.469, 10.374], [0.921, 2.498, 10.167], [2.482, 8.049, 10.141], [4.054, 13.609, 10.144], [5.521, 4.188, 10.24], [1.32, 9.747, 10.244], [2.892, 15.31, 10.247], [3.783, 3.057, 10.417], [-0.412, 8.615, 10.409], [1.154, 14.182, 10.414], [0.906, 0.904, 11.386], [2.486, 6.445, 11.359], [4.057, 12.005, 11.36], [-0.146, 4.134, 12.278], [1.425, 9.68, 12.292], [2.992, 15.24, 12.295], [2.917, 4.821, 12.508], [4.478, 10.386, 12.518], [0.271, 15.948, 12.539], [4.87, 1.309, 12.319], [0.703, 6.867, 12.352], [2.266, 12.433, 12.345], [3.908, 3.061, 12.619], [-0.307, 8.622, 12.589], [1.259, 14.182, 12.6], [2.125, 2.026, 12.714], [3.734, 7.567, 12.596], [-0.474, 13.116, 12.611], [4.736, 5.834, 12.686], [0.531, 11.386, 12.671], [3.142, 0.28, 12.689], [6.261, 11.347, 14.736], [5.51, 8.608, 14.639], [8.22, 8.276, 14.958], [4.063, 13.913, 14.978], [3.245, 11.096, 14.941], [4.906, 16.756, 14.998], [1.279, 14.18, 14.677], [3.317, 19.642, 14.656], [7.935, 16.878, 14.724], [3.513, 22.543, 14.765], [6.299, 21.645, 14.921], [7.766, 9.972, 17.422], [5.149, 8.676, 17.346], [2.841, 6.89, 17.371], [7.343, 12.996, 17.296], [4.685, 11.757, 17.359], [6.649, 16.0, 17.304], [3.891, 14.909, 17.496], [5.945, 19.111, 16.566], [3.265, 17.827, 17.383], [4.959, 22.343, 17.434], [2.536, 20.733, 17.327], [6.259, 10.855, 19.79], [3.728, 9.34, 19.79], [6.974, 7.824, 19.79], [5.544, 13.886, 19.79], [3.013, 12.371, 19.79], [4.829, 16.917, 19.79], [2.298, 15.402, 19.79], [4.114, 19.948, 19.79], [7.36, 18.433, 19.79], [3.399, 22.979, 19.79], [6.645, 21.464, 19.79], [7.882, 10.098, 22.247], [5.351, 8.582, 22.247], [2.82, 7.066, 22.247], [7.167, 13.128, 22.247], [4.636, 11.613, 22.247], [6.452, 16.16, 22.247], [3.921, 14.644, 22.247], [5.737, 19.19, 22.247], [3.206, 17.675, 22.247], [5.022, 22.222, 22.247], [2.491, 20.706, 22.247]]}, "structure_relaxed_by_DFT": {"cell_angstrom": [[5.776, 0.0, 0.0], [-1.044, 16.671, 0.0], [0.0, 0.0, 27.747]], "elements": ["Ti", "Ti", "Ti", "Ti", "Ti", "Ti", "Ti", "Ti", "Ti", "N", "N", "N", "Ti", "Ti", "Ti", "N", "N", "N", "Ti", "Ti", "Ti", "N", "N", "N", "Ti", "Ti", "Ti", "Ti", "Ti", "Ti", "Ti", "Ti", "Ti", "N", "N", "N", "Ti", "Ti", "Ti", "Ti", "Ti", "Ti", "Ti", "Ti", "Ti", "N", "N", "N", "Ti", "Ti", "Ti", "N", "N", "N", "Ti", "Ti", "Ti", "Ti", "Ti", "Ti", "Ti", "Ti", "Ti", "N", "N", "N", "Ti", "Ti", "Ti", "N", "N", "N", "Li", "Li", "Li", "Li", "Li", "Li", "Li", "Li", "Li", "Li", "Li", "Li", "Li", "Li", "Li", "Li", "Li", "Li", "Li", "Li", "Li", "Li", "Li", "Li", "Li", "Li", "Li", "Li", "Li", "Li", "Li", "Li", "Li", "Li", "Li", "Li", "Li", "Li", "Li", "Li", "Li", "Li", "Li", "Li"], "positions_angstrom": [[2.951, 2.21, 5.558], [4.528, 7.767, 5.558], [0.329, 13.324, 5.558], [0.097, 2.614, 5.78], [1.674, 8.171, 5.78], [3.251, 13.728, 5.78], [4.093, 4.924, 5.756], [-0.106, 10.481, 5.756], [1.471, 16.038, 5.756], [1.325, 1.003, 5.5], [2.902, 6.56, 5.5], [4.48, 12.117, 5.5], [1.266, 5.348, 5.914], [2.843, 10.905, 5.914], [4.42, 16.462, 5.914], [4.2, 3.179, 6.795], [0.001, 8.736, 6.795], [1.578, 14.293, 6.795], [1.386, 1.049, 7.736], [2.963, 6.606, 7.736], [4.54, 12.163, 7.736], [1.295, 5.35, 7.95], [2.872, 10.907, 7.95], [4.45, 16.464, 7.95], [4.272, 1.461, 7.94], [0.072, 7.018, 7.94], [1.65, 12.575, 7.94], [2.548, 3.717, 7.915], [4.126, 9.274, 7.915], [-0.073, 14.831, 7.915], [5.421, 4.132, 8.15], [1.222, 9.689, 8.15], [2.799, 15.246, 8.15], [2.622, 1.981, 9.091], [4.199, 7.538, 9.091], [0.0, 13.095, 9.091], [1.42, 5.355, 10.014], [3.002, 10.912, 10.014], [4.578, 16.47, 10.013], [2.727, 0.316, 10.327], [4.299, 5.87, 10.325], [0.104, 11.427, 10.323], [0.918, 2.487, 10.161], [2.495, 8.04, 10.155], [4.075, 13.597, 10.158], [5.514, 4.183, 10.234], [1.317, 9.738, 10.229], [2.896, 15.296, 10.229], [3.809, 3.016, 10.393], [-0.39, 8.57, 10.387], [1.19, 14.128, 10.387], [0.934, 0.871, 11.372], [2.507, 6.428, 11.372], [4.09, 11.984, 11.371], [-0.161, 4.102, 12.28], [1.424, 9.656, 12.268], [3.005, 15.207, 12.27], [2.89, 4.779, 12.506], [4.479, 10.338, 12.506], [0.282, 15.888, 12.494], [4.921, 1.293, 12.349], [0.714, 6.846, 12.345], [2.299, 12.404, 12.351], [3.886, 3.03, 12.597], [-0.306, 8.588, 12.581], [1.272, 14.142, 12.588], [2.161, 1.949, 12.627], [3.732, 7.518, 12.618], [-0.461, 13.067, 12.621], [4.728, 5.798, 12.704], [0.541, 11.352, 12.69], [3.164, 0.235, 12.68], [6.274, 11.353, 14.722], [5.622, 8.589, 14.58], [8.318, 8.318, 14.997], [4.038, 13.701, 14.99], [3.209, 11.012, 14.908], [4.831, 16.48, 14.92], [1.332, 14.188, 14.61], [2.944, 19.701, 14.623], [7.937, 16.916, 14.687], [3.514, 22.523, 14.737], [6.296, 22.145, 14.91], [7.567, 10.047, 17.319], [5.046, 8.274, 17.175], [2.395, 6.691, 17.346], [7.173, 13.302, 17.189], [4.635, 11.608, 17.281], [6.859, 16.652, 17.211], [4.034, 15.027, 17.398], [5.601, 19.311, 15.021], [3.865, 18.241, 17.208], [4.304, 21.599, 17.247], [1.529, 20.164, 17.162], [6.175, 10.901, 19.726], [3.644, 9.386, 19.726], [6.89, 7.87, 19.726], [5.46, 13.932, 19.726], [2.929, 12.417, 19.726], [4.745, 16.963, 19.726], [2.214, 15.448, 19.726], [4.03, 19.994, 19.726], [7.275, 18.479, 19.726], [3.315, 23.025, 19.726], [6.56, 21.51, 19.726], [7.798, 10.144, 22.183], [5.267, 8.628, 22.183], [2.736, 7.112, 22.183], [7.082, 13.174, 22.183], [4.552, 11.659, 22.183], [6.368, 16.206, 22.183], [3.837, 14.69, 22.183], [5.653, 19.236, 22.183], [3.122, 17.721, 22.183], [4.938, 22.268, 22.183], [2.407, 20.752, 22.183]]}, "work_of_adhesion_is_capped": "The calculated work to part is larger than the metal's own work of cohesion, so the work of adhesion is the latter. The work to part is the interface's, and a margin of under about 0.1 J/m² doesn't settle which would break first.", "notes_on_the_results": {"warnings": ["The first layer's atoms have moved sideways against one another by 1.2 Å in rms, so that layer has turned or rearranged under the rest of the film, and the results are for that structure. In PET-MAD this placing takes 1.49 J/m² to part, against a median of 1.49 for all 16."]}, "run_times": ["search of a film's placings with PET-MAD (116 atoms): 162 s on 16 vCPUs (AMD EPYC).", "r²SCAN+rVV10 relaxation of a slab, 6 runs (44 to 116 atoms): 18 to 980 s each on 16 vCPUs (AMD EPYC, Intel Xeon)."]}